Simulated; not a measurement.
{"formula": "YInSe2", "space_group": "R-3m", "property": "spin–orbit splittings at the band edges", "method": {"name": "r²SCAN with spin–orbit coupling", "program": "dft", "known_error": "In our tests on 11 semiconductors with no atom heavier than tellurium, r²SCAN's split-off energies were typically 5% under the measured ones (in Carrier and Wei, arXiv:cond-mat/0403409), while its gaps are usually too narrow, and its spin splittings have had only one test against measurement (Sakano et al., arXiv:1205.3005)."}, "notes": ["The bands, and so the gap, were made self-consistent with spin–orbit coupling, with no atom moved.", "The crystal has an inversion, which with time reversal keeps every level twofold, so no band's spins are split.", "Coordinates of k are in the reciprocal axes of the conventional cell."], "caution": "The crystal's structure or ground state is in some doubt; see the notes after the results.", "structure": {"cell": {"a": 4.107, "c": 23.024}, "sites": [["Y", "3a", 0, 0, 0], ["In", "3b", 0, 0, 0.5], ["Se", "6c", 0, 0, 0.2633]], "relaxed_in": "r²SCAN+rVV10", "starting_structure": "a calculated one, made by putting other elements into a structure from the Materials Project or the Crystallography Open Database and relaxing it with the learned potential PET-OMat"}, "values": {"r²SCAN_gap_without_the_coupling_eV": 0.9, "r²SCAN_gap_with_the_coupling_eV": 0.88, "valence_top_at": "zone-boundary point k = (0, 0, 1.5)", "conduction_bottom_at": "zone-boundary point k = (0, 0.5, 1)", "valence_spin_splitting_meV": 0, "valence_spin_splitting_coefficient_α_eV_Å": 0, "conduction_spin_splitting_meV": 0, "conduction_spin_splitting_coefficient_α_eV_Å": 0}, "ground_state": {"method": "r²SCAN+rVV10", "program": "dft", "energy_above_hull_meV_per_atom": 33, "magnetic_order": "none"}, "notes_on_the_results": {"notes": ["Without the coupling, neither edge is a threefold level that lies clear of the other bands, so no split-off energy is given.", "The remaining notes are on the crystal's structure and ground state.", "At its size, the gap in r²SCAN+rVV10 is typically 20 to 40% too narrow, by our tests, and can be under half the real one."]}, "run_times": {"this_property": ["r²SCAN single point, 2 runs (4 atoms): 5 s (100 k-points) and 5 s (392 k-points) on 4 vCPUs (AMD EPYC).", "r²SCAN single point with band energies, 2 runs (4 atoms, 242 k-points): 7 s (bands at 53 k-points) and 9 s (bands at 150 k-points) on 4 vCPUs (AMD EPYC).", "r²SCAN+SOC single point with band energies (4 atoms, 196 k-points, with a search for the band edges over many further k-points): 6 s on 16 vCPUs (AMD EPYC).", "Together these used 3.3 vCPU-minutes."]}}